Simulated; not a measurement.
{"formula": "Pb2NpCl8", "space_group": "C2/m", "property": "relaxed structure and formation energy", "method": {"name": "r²SCAN+rVV10", "program": "dft", "known_error": "On compounds of Pa to Cm in our tests, with or without rVV10, it missed over 50 measured formation enthalpies by 0.07 to 0.08 eV per atom and 147 volumes by 2.2% on average."}, "notes": ["A learned potential took the relaxation's first steps, and DFT finished it. No distortion of lower symmetry was looked for, except any that an order of spins or orbitals brings, so the crystal may be unstable against one.", "The values with spin–orbit coupling rest on a further run, with no atom moved and the spins started along c. All the others leave it out. With Pa to Cm we haven't tested the coupling's effect on the formation energy against measurement, and it can differ much between functionals and between programs.", "The hull is built from a list of measured and predicted phases of these elements, in the same method. Most of those were relaxed by a learned potential and then loosely by DFT, which in a few left the potential's cell as it was.", "In our tests the cohesive energies of Th to Cm missed by up to 1 eV per atom.", "Without spin–orbit coupling, which lowers free atoms of Tl, Pb, Bi and Po, the cohesive energy is too high.", "A label such as Cl1 counts that element's sites, in the structure's order.", "The formation energy is relative to fcc Pb, α-Np and Cl₂ molecules.", "Our list of phases has no other structure of this formula, so none was compared.", "A partly filled 5f shell has several states in r²SCAN, and a calculation can end in one that is up to 0.1 eV per atom above the lowest, with another gap and another ranking of the magnetic orders.", "The moments on neptunium are the spins alone, without the orbital moment, which opposes the spin and is usually as large or larger. The real moments on neptunium, and their order, may be quite different, or they may vanish.", "Neptunium has no stable isotope, so this crystal is radioactive.", "With spin–orbit coupling a gap in r²SCAN+rVV10 is usually too narrow, so it needn't be nearer the real one than the gap without.", "r²SCAN+rVV10 can choose the wrong magnetic order, or give one to a crystal that really has none."], "caution": "Some of these results are doubtful; see the notes after them.", "structure": {"cell": {"a": 12.098, "b": 9.174, "c": 6.133, "beta": 108.47}, "sites": [["Pb", "4i", 0.3476, 0, 0.5969], ["Np", "2a", 0, 0, 0], ["Cl", "4i", 0.1253, 0, 0.7364], ["Cl", "4i", 0.4144, 0, 0.199], ["Cl", "8j", 0.1463, 0.1953, 0.2486]], "relaxed_in": "r²SCAN+rVV10", "before_relaxation": {"source": "a calculated one from the Alexandria database", "space_group": "C2/m", "cell": {"a": 12.177, "b": 9.234, "c": 6.582, "beta": 108.96}, "sites": [["Pb", "4i", 0.3416, 0, 0.5663], ["Np", "2a", 0, 0, 0], ["Cl", "4i", 0.1267, 0, 0.7599], ["Cl", "4i", 0.4204, 0, 0.2207], ["Cl", "8j", 0.1426, 0.1935, 0.2525]]}}, "values": {"formation_energy_eV_per_atom": -1.759, "energy_above_hull_meV_per_atom": 33, "cohesive_energy_eV_per_atom": 3.72, "band_gap_eV": 1.65, "gap_is_direct": false, "least_direct_gap_eV": 1.67, "density_g_per_cm3": 4.81, "volume_Å3_per_atom": 29.35, "magnetic_order": "ferromagnetic", "kind_of_order_is_decided_in_this_method": false, "net_moment_μB_per_formula_unit": 3.0, "formation_energy_with_spin_orbit_eV_per_atom": -1.699, "band_gap_with_spin_orbit_eV": 1.41, "dimensions_of_bonding": 3, "is_polar": false, "nearest_neighbours_Å": {"Np–Cl": 2.54, "Pb–Cl": 2.75}, "neighbours": {"Pb": "7 Cl at 2.75 to 3.23 Å [1 more Cl at 3.52 Å]", "Np": "6 Cl (2 at 2.54 and 4 at 2.64 Å) [NpCl₆ octahedron, angles 86 to 94°]", "Cl1": "1 Np at 2.54 Å and 1 Pb at 3.07 Å", "Cl2": "2 Pb at 2.75 and 2.80 Å (99° apart)", "Cl3": "1 Np at 2.64 Å and 2 Pb at 2.94 and 3.23 Å"}, "lowest_mixture_of_other_formulas": [{"formula": "PbCl2", "space_group": "Pnma", "share_of_atoms": 0.545, "formation_energy_eV_per_atom": -1.464, "structure_is_from": "the Materials Project"}, {"formula": "NpCl4", "space_group": "I4_1/a", "share_of_atoms": 0.455, "formation_energy_eV_per_atom": -2.186, "structure_is_by_analogy": true}], "energy_above_that_mixture_meV_per_atom": 33}, "notes_on_the_results": {"notes": ["Through its 7 Cl, Pb shares edges with 3 Pb and 1 Np, and corners with 3 Np. Through its 6 Cl, Np shares edges with 2 Pb, and corners with 6 Pb.", "The NpCl₄ in the mixture lies 5 meV per atom below a measured form, which is in space group I4_1/amd (COD 4031207).", "The magnetic order is undecided, since the lowest states are too close to rank with confidence.", "The band gap is indirect, from a point near k = (0.5, 0, −0.25) to the zone-boundary point k = (1, 0, −0.5). Both edges of the gap belong to the majority spin. The least direct gap within one spin lies at the zone-boundary point k = (1, 0, −0.5). r²SCAN puts the filled 5f levels of neptunium too high and the empty ones too low, so the real gap may be much wider than r²SCAN's, as it was by 1.5 to 2 eV in our tests of three dioxides. Here k is in the reciprocal axes of the conventional cell."]}, "run_times": {"relaxation_and_ground_state": ["The learned potential PET-OMat, first guess at the structure, which DFT may not use (11 atoms): 7 s on 4 vCPUs (AMD EPYC).", "r²SCAN+rVV10 single point, 6 runs (11 atoms): from 48 s (30 k-points, light settings) to 2.3 min (30 k-points, spin-polarised) on 4 vCPUs (Intel Xeon), summing to 8.8 min.", "r²SCAN+rVV10 single point, 13 runs (spin-polarised, light settings): from 38 s (22 atoms, 16 k-points) to 7.0 min (44 atoms, 16 k-points) on 16 vCPUs (Intel Xeon), summing to 24 min.", "r²SCAN+rVV10 relaxation, 6 runs (spin-polarised): from 35 s (11 atoms, 30 k-points, 2 steps) to 9.7 min (44 atoms, 40 k-points, 2 steps) on 16 vCPUs, summing to 25 min.", "r²SCAN+rVV10 single point with band energies, 3 runs (11 atoms, spin-polarised): from 47 s (24 k-points, bands at 16 k-points) to 2.1 min (160 k-points, bands at 92 k-points) on 16 vCPUs (Intel Xeon), summing to 4.3 min.", "r²SCAN+rVV10+SOC single point with band energies, 2 runs (11 atoms, 24 k-points): 88 s (bands at 16 k-points) and 6.3 min (with a search for the band edges over many further k-points) on 16 vCPUs.", "Together these used 17 vCPU-hours."]}}